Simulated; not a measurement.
{"formula": "Sc2Mn12P7", "space_group": "P-6", "property": "relaxed structure and formation energy", "method": {"name": "r²SCAN", "program": "dft", "known_error": "On magnetic metals in our tests, it missed measured formation enthalpies by 0.08 eV per atom and volumes by 2% on average. Its competing phases and elements may have used any of our builds. Put on one zero, their energies agreed within 0.13 meV per atom in nine of ten, but about one magnetic run in fifty ended in another state."}, "notes": ["A learned potential took the relaxation's first steps, and DFT finished it. No distortion of lower symmetry was looked for, except any that an order of spins or orbitals brings, so the crystal may be unstable against one.", "The hull is built from a list of measured and predicted phases of these elements, in the same method. Most of those were relaxed by a learned potential and then loosely by DFT, which in a few left the potential's cell as it was.", "In our tests the cohesive energies of 22 transition metals missed by 0.4 eV per atom on average, and a compound carries its elements' errors in proportion.", "The states at the Fermi level are averaged over about 0.1 eV.", "A label such as Sc1 counts that element's sites, in the structure's order.", "Our list of phases has no other structure of this formula, so none was compared.", "The relaxed crystal is itself among the listed phases, one from the Materials Project.", "r²SCAN can give a metal moments that are too large, or that the real one lacks, and can choose the wrong order.", "r²SCAN's large moments on Mn made several metals' volumes over 5% too large in our tests."], "caution": "Some of these results are doubtful; see the notes after them.", "values": {"formation_energy_eV_per_atom": -0.747, "energy_above_hull_meV_per_atom": 3, "cohesive_energy_eV_per_atom": 4.1, "band_gap_eV": 0.0, "states_at_fermi_level_per_eV_per_atom": 0.46, "unenhanced_sommerfeld_coefficient_mJ_per_K2_per_mol_of_atoms": 1.09, "density_g_per_cm3": 5.85, "volume_Å3_per_atom": 13.05, "magnetic_order": "antiferromagnetic", "kind_of_order_is_decided_in_this_method": true, "net_moment_μB_per_formula_unit": 0.0, "dimensions_of_bonding": 3, "is_polar": false, "nearest_neighbours_Å": {"Mn–P": 2.29, "Sc–P": 2.76}, "neighbours": {"Sc1 and Sc2": "6 P at 2.76 to 2.77 Å, 12 Mn at 3.06 to 3.55 Å and 2 Sc at 3.56 Å [ScP₆ trigonal prism]", "Mn1 and Mn3": "4 P at 2.31 to 2.38 Å, 5 Mn at 2.58 to 2.79 Å and 3 Sc at 3.06 to 3.24 Å [MnP₄ tetrahedron, angles 97 to 116°]", "Mn2": "4 P (1 at 2.29, 2 at 2.35 and 1 at 2.38 Å), 7 Mn at 2.58 to 2.79 Å and 1 Sc at 3.18 Å [MnP₄ tetrahedron, angles 98 to 117°]", "Mn4": "5 P (1 at 2.51, 2 at 2.54 and 2 at 2.61 Å) and 7 Mn (3 at 2.75 and 4 at 2.79 Å)", "P1": "9 Mn (3 at 2.29 and 6 at 2.61 Å)", "P2": "7 Mn at 2.32 to 2.54 Å and 2 Sc at 2.77 Å", "P3": "7 Mn at 2.31 to 2.51 Å and 2 Sc at 2.76 Å"}, "lowest_mixture_of_other_formulas": [{"formula": "ScMn5P3", "space_group": "P2_1/m", "share_of_atoms": 0.857, "formation_energy_eV_per_atom": -0.783, "structure_is_by_analogy": true}, {"formula": "Mn2P", "space_group": "Pnma", "share_of_atoms": 0.143, "formation_energy_eV_per_atom": -0.553, "structure_is_by_analogy": true}], "energy_above_that_mixture_meV_per_atom": 3}, "structure": {"cell": {"a": 9.432, "c": 3.558}, "sites": [["Sc", "1a", 0, 0, 0], ["Sc", "1d", "1/3", "2/3", 0.5], ["Mn", "3j", 0.0979, 0.3818, 0], ["Mn", "3j", 0.3882, 0.2201, 0], ["Mn", "3k", 0.0549, 0.7675, 0.5], ["Mn", "3k", 0.5323, 0.1011, 0.5], ["P", "1e", "2/3", "1/3", 0], ["P", "3j", 0.0902, 0.6233, 0], ["P", "3k", 0.2421, 0.0449, 0.5]], "relaxed_in": "r²SCAN", "before_relaxation": {"source": "a calculated one from the Materials Project", "space_group": "P-6", "cell": {"a": 9.326, "c": 3.429}, "sites": [["Sc", "1a", 0, 0, 0], ["Sc", "1d", "1/3", "2/3", 0.5], ["Mn", "3j", 0.0986, 0.3875, 0], ["Mn", "3j", 0.3903, 0.2159, 0], ["Mn", "3k", 0.0512, 0.7679, 0.5], ["Mn", "3k", 0.5354, 0.1006, 0.5], ["P", "1e", "2/3", "1/3", 0], ["P", "3j", 0.084, 0.6236, 0], ["P", "3k", 0.2479, 0.0421, 0.5]]}}, "notes_on_the_results": {"notes": ["Through its 6 P, each Sc shares faces with 2 Sc, edges with 12 Mn, and corners with 18 Mn. Through their 4 P, Mn1 and Mn3 each share edges with 3 Sc and 5 Mn, and corners with 2 Sc and 14 Mn (Mn–P–Mn 97 to 139°). Through its 4 P, Mn2 shares edges with 1 Sc and 7 Mn, and corners with 4 Sc and 12 Mn (Mn–P–Mn 98 to 139°). Through its 5 P, Mn4 shares edges with 1 Sc and 11 Mn, and corners with 4 Sc and 12 Mn (Mn–P–Mn 111 to 137°).", "The formation energy is relative to hcp Sc (ferromagnetic in r²SCAN, unlike the real metal; the moments lower that metal by about 40 meV per Sc atom), antiferromagnetic δ-Mn (lower in r²SCAN than its usual form) and black P (measured enthalpies usually start from red P or else from white P, which lies higher).", "The Mn₂P in the mixture lies 18 meV per atom below a measured form, which is in space group P-62m (COD 1539073).", "A non-collinear magnetic order, of which none was calculated, is likely to be lower.", "In its magnetic order, a distortion strains the crystal by up to 0.3% and shifts atoms by up to 0.04 Å, which is averaged out in the structure that is given."]}, "run_times": {"relaxation_and_ground_state": ["The learned potential PET-OMat, first guess at the structure, which DFT may not use (21 atoms): 13 s on 4 vCPUs (AMD EPYC).", "r²SCAN single point, 64 runs (spin-polarised): from 24 s (21 atoms, 63 k-points) to 14 min (21 atoms, 300 k-points, light settings) on 4 vCPUs, summing to 3.5 h.", "r²SCAN single point, 23 runs (spin-polarised, light settings): from 35 s (21 atoms, 300 k-points) to 1.9 min (42 atoms, 216 k-points) on 16 vCPUs, summing to 21 min.", "r²SCAN single point, 6 runs (spin-polarised): from 4 s (21 atoms, 300 k-points, light settings) to 7 s (42 atoms, 160 k-points) on one H100 GPU, summing to 31 s.", "r²SCAN relaxation, 2 runs (spin-polarised, 6 steps): 37 s (21 atoms, 176 k-points) and 2.4 min (42 atoms, 84 k-points) on 16 vCPUs.", "r²SCAN relaxation, 2 runs (21 atoms, spin-polarised): 72 s (160 k-points, 2 steps) and 5.0 min (176 k-points, 7 steps) on 4 vCPUs (Intel Xeon).", "r²SCAN single point, with its SCF unconverged (21 atoms, 300 k-points, spin-polarised, light settings): 33 min on 4 vCPUs (AMD EPYC).", "r²SCAN single point (21 atoms, 300 k-points, spin-polarised, light settings): 3.0 min on one H100 GPU.", "r²SCAN single point with band energies (42 atoms, 160 k-points, bands at 128 k-points, spin-polarised): 2.9 min on 16 vCPUs (AMD EPYC).", "Together these used 24 vCPU-hours and 3.5 min of an H100."]}}